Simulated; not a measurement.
{"formula": "NbRu4Sn3", "space_group": "I4/mmm", "property": "relaxed structure and formation energy", "method": {"name": "r²SCAN", "program": "dft", "known_error": "On alloys and other crystals with few anions or none in our tests, it missed measured formation enthalpies by 0.05 eV per atom and volumes by 1.5% on average. Its competing phases and elements may have used any of our builds. Put on one zero, their energies agreed within 0.13 meV per atom in nine of ten, but about one magnetic run in fifty ended in another state."}, "notes": ["A learned potential took the relaxation's first steps, and DFT finished it. No distortion of lower symmetry was looked for, except any that an order of spins or orbitals brings, so the crystal may be unstable against one.", "The values with spin–orbit coupling rest on a further run, with no atom moved and the spins started along c. All the others leave it out.", "The hull is built from a list of measured and predicted phases of these elements, in the same method. Most of those were relaxed by a learned potential and then loosely by DFT, which in a few left the potential's cell as it was.", "In our tests the cohesive energies of 22 transition metals missed by 0.4 eV per atom on average, and a compound carries its elements' errors in proportion.", "The states at the Fermi level are averaged over about 0.1 eV.", "A label such as Sn1 counts that element's sites, in the structure's order.", "The formation energy is relative to bcc Nb, hcp Ru and grey Sn.", "Our list of phases has no other structure of this formula, so none was compared.", "r²SCAN puts grey tin, the reference for Sn, about 0.1 eV per atom too far below white tin, the metal (against the real difference in Mehl et al., arXiv:2010.07168). So a metal's formation energy can be about 0.1 eV too high for each Sn atom, as our fit to measured intermetallics also finds, with a wide scatter. That changes its energy above the hull only where elemental Sn is a competing phase."], "caution": "Some of these results are doubtful; see the notes after them.", "values": {"formation_energy_eV_per_atom": -0.172, "energy_above_hull_meV_per_atom": 58, "cohesive_energy_eV_per_atom": 5.35, "band_gap_eV": 0.0, "states_at_fermi_level_per_eV_per_atom": 0.32, "unenhanced_sommerfeld_coefficient_mJ_per_K2_per_mol_of_atoms": 0.75, "density_g_per_cm3": 10.87, "volume_Å3_per_atom": 16.29, "magnetic_order": "ferromagnetic", "kind_of_order_is_decided_in_this_method": false, "net_moment_μB_per_formula_unit": 0.91, "formation_energy_with_spin_orbit_eV_per_atom": -0.169, "band_gap_with_spin_orbit_eV": 0.0, "states_at_fermi_level_with_spin_orbit_per_eV_per_atom": 0.33, "dimensions_of_bonding": 3, "is_polar": false, "nearest_neighbours_Å": {"Nb–Ru": 2.75, "Ru–Sn": 2.75}, "neighbours": {"Nb": "8 Ru at 2.75 Å and 6 Sn (2 at 3.10 and 4 at 3.22 Å)", "Ru": "2 Nb at 2.75 Å, 6 Sn (2 at 2.75, 2 at 2.76 and 2 at 2.80 Å) and 6 Ru (1 at 3.09, 1 at 3.18 and 4 at 3.22 Å)", "Sn1": "8 Ru at 2.75 Å, 2 Sn at 3.17 Å and 4 Nb at 3.22 Å", "Sn2": "8 Ru (4 at 2.76 and 4 at 2.80 Å), 1 Nb at 3.10 Å and 5 Sn (1 at 3.17 and 4 at 3.22 Å)"}, "lowest_mixture_of_other_formulas": [{"formula": "Nb2Ru3Sn2", "space_group": "R3m", "share_of_atoms": 0.438, "formation_energy_eV_per_atom": -0.383, "structure_is_from": "OQMD"}, {"formula": "Ru2Sn3", "space_group": "P-4c2", "share_of_atoms": 0.417, "formation_energy_eV_per_atom": -0.151, "structure_is_from": "the Materials Project"}, {"formula": "Ru", "share_of_atoms": 0.146}], "energy_above_that_mixture_meV_per_atom": 58}, "structure": {"cell": {"a": 4.559, "c": 12.542}, "sites": [["Nb", "2a", 0, 0, 0], ["Ru", "8g", 0, 0.5, 0.1233], ["Sn", "2b", 0, 0, 0.5], ["Sn", "4e", 0, 0, 0.2474]], "relaxed_in": "r²SCAN", "before_relaxation": {"source": "a calculated one from the Alexandria database", "space_group": "I4/mmm", "cell": {"a": 4.561, "c": 12.823}, "sites": [["Nb", "2a", 0, 0, 0], ["Ru", "8g", 0, 0.5, 0.1228], ["Sn", "2b", 0, 0, 0.5], ["Sn", "4e", 0, 0, 0.2474]]}}, "notes_on_the_results": {"notes": ["The magnetic order is undecided, since the lowest states are too close to rank with confidence. DFT often gives a metal weak moments that the real one lacks, so this one's may not be real.", "A distortion to a lower symmetry strains the crystal by up to 2.6%, which is averaged out in the structure that is given."]}, "run_times": {"relaxation_and_ground_state": ["The learned potential PET-MAD, first guess at the structure, which DFT may not use (8 atoms): 20 s on 4 vCPUs (Intel Xeon).", "r²SCAN single point, 9 runs (8 atoms): from 9 s (75 k-points, spin-polarised) to 40 s (400 k-points, spin-polarised, light settings) on 4 vCPUs (AMD EPYC), summing to 3.0 min.", "r²SCAN single point, 16 runs (spin-polarised): from 11 s (16 atoms, 200 k-points, light settings) to 43 s (16 atoms, 400 k-points) on 16 vCPUs (AMD EPYC), summing to 5.3 min.", "r²SCAN relaxation, 9 runs (spin-polarised): from 12 s (8 atoms, 256 k-points, 9 steps) to 2.4 min (16 atoms, 400 k-points, 4 steps) on 16 vCPUs, summing to 6.9 min.", "r²SCAN single point with band energies (8 atoms, 720 k-points, bands at 304 k-points, spin-polarised): 26 s on 16 vCPUs (AMD EPYC).", "r²SCAN single point with density of states (8 atoms, 147 k-points, 1,176-point k-mesh for the density of states, spin-polarised): 10 s on 16 vCPUs (AMD EPYC).", "r²SCAN+SOC single point with density of states (8 atoms, 147 k-points, 1,176-point k-mesh for the density of states): 35 s on 16 vCPUs (AMD EPYC).", "Together these used 3.8 vCPU-hours."]}}